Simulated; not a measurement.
{"formula": "CsRbPdI4", "space_group": "Pmmm", "property": "Bader charges", "method": {"name": "r²SCAN+rVV10, with Bader's analysis of the density", "program": "our DFT code", "known_error": "In our tests on over 100 crystals, our DFT code's and VASP's mean charges of an element differed by 0.01 e in the median, and by about 0.3 e at most, in perchlorates, where our DFT code's match a calculation with all the electrons."}, "notes": ["A Bader charge is not an oxidation state: in a salt it's usually smaller, and in an alloy it also counts how the atoms share the space.", "Our own script averages the atoms' charges, and gives any maximum of the density on a bond between two like atoms of a non-metal or metalloid to those atoms.", "The values leave out spin–orbit coupling.", "The remaining notes are on the crystal's structure and ground state.", "In our tests on compounds of Rh, Ir, Pd, Pt or Au with oxygen or a halogen, the gap in r²SCAN+rVV10 was typically 30 to 50% narrower than HSE06's, which may itself be too wide."], "structure": {"cell": {"a": 4.871, "b": 8.033, "c": 8.324}, "sites": [["Cs", "1a", 0, 0, 0], ["Rb", "1g", 0, 0.5, 0.5], ["Pd", "1d", 0.5, 0, 0.5], ["I", "4v", 0.5, 0.2341, 0.2768]], "relaxed_in": "r²SCAN+rVV10", "starting_structure": "a calculated one from the Open Quantum Materials Database"}, "values": {"mean_charges_e": {"Cs": 0.81, "Rb": 0.83, "Pd": 0.18, "I": -0.46}, "mean_basin_volumes_Å3": {"Cs": 38.9, "Rb": 29.5, "Pd": 27.1, "I": 50.4}}, "ground_state": {"method": "r²SCAN+rVV10", "program": "our DFT code", "energy_above_hull_meV_per_atom": 28, "magnetic_order": "none"}, "notes_on_the_results": {"notes": ["The basins leave out 9% of the cell, where the density is under 0.001 electrons per bohr³."]}, "run_times": {"this_property": ["Our DFT code, r²SCAN+rVV10 single point with Bader charges (7 atoms, 128 k-points): 36 s on 4 vCPUs (Intel Xeon)."]}}